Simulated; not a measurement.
{"material": "amorphous SiO₂/largely crystalline HfO₂ with an oxide layer of Sm", "family": "dipole layers between amorphous silica and largely crystalline hafnia", "design": {"dopant": "Sm", "codopant": null, "share": 50}, "added_cations_1e14_per_cm2": {"Sm": 7.26}, "method": "Learned potentials made this structure. NEP89 quenched the two films, and PET-MAD relaxed them, and then, with every mass set to 25 u, melted the middle of the stack at 5000 K, held it at 3200 K for 4.5 ps, cooled it to 1400 K in 9 ps and then to 100 K, and relaxed it. r²SCAN in our DFT code at 500 eV (PAW, Γ point, dipole correction) then relaxed it for up to 12 steps, towards 0.12 eV/Å. Atoms tagged 0 stayed where the potentials put them, and those tagged 2 moved as one body. The undoped stacks' and crystalline oxides' values were calculated beforehand in our DFT code, with the same PAW files. A threshold shift is the vacuum step of a blank, which is the same stack with a layer of HfO₂, less this stack's. The learned potential is poor for open 4f shells, so it melted Y in place of Sm, and only the DFT relaxation tells the two apart. There Sm is trivalent, with its 4f electrons held in the core, so their levels are left out of the gap.", "check_against_measurements": "This method missed its check: for six elements, differences between mean shifts were 0.32 V off, where 0.25 was allowed and predicting no change gives 0.44. That supports a large change's direction, and not its size. The other quantities are unchecked. No measured shift was compared for Sm.", "limits": "There is no silicon channel, gate metal or fixed charge, and the layer was put at the interface by hand. The potentials have no explicit long-range electrostatics. PET-MAD's energies favour large dipoles more than r²SCAN's do, so it probably exaggerates differences between layers. The slab's free faces can set its gap. The melt's height is fixed by an assumed volume for each oxide, which the added thickness mostly repeats.", "note": "This is one small glass. Its step scatters from glass to glass by 0.6 to 1.2 V, depending on the layer, so only the mean of many is a prediction. A state's shares are as our DFT code divides it among the atoms, and another division would give other shares.", "caution": "Some of these results are doubtful; see the notes after them.", "zero_of_the_shifts": "The blank only adds HfO₂ to HfO₂, which should shift nothing, yet its vacuum step lies 0.26 ± 0.05 V from that of the stack with no layer, for an unknown cause. So the zero of these shifts is unsure by about that much, and those from the blank were mostly more negative than the measured ones.", "threshold_shift_of_all_cells_V": {"mean": -0.612, "standard_error": 0.08, "cells": 127, "mean_from_the_stack_with_no_layer": -0.344}, "r2SCAN": {"vacuum_step_hafnia_less_silica_eV": -2.361, "slab_gap_eV": 3.279, "highest_filled_state_shares": {"O": 0.95, "Si": 0.02, "Hf": 0.0, "Sm": 0.03}, "lowest_empty_state_shares": {"O": 0.4, "Si": 0.0, "Hf": 0.6, "Sm": 0.0}, "threshold_shift_V": 0.438, "largest_force_left_eV_per_angstrom": 0.109, "dopants": {"Sm": {"effective_coordination_number": 5.39, "oxygen_bond_angstrom": 2.322, "share_of_its_oxygens_on_Si": 0.58, "share_of_its_oxygens_on_Hf": 0.45}}, "Si_O_Si_bridges": 40, "oxygens_on_one_Si": 16, "O_O_bonds": 0}, "structure_from_the_learned_potentials": {"cell_angstrom": [10.5, 10.5, 29.0], "elements": "O O O O O Si O Si O O O O Si O Si O Si O Si O O O O Si O Si Si Si O Si O O O Si O Si Si O Si Si O O Si O O Si O Si O O O O O O O Si Si O O O O Si O O O O O O Si O O Si O O O O Hf O Hf Hf Hf Hf O O O O O O O Hf O O O O O O Hf O Hf Hf O O O O O O Hf O O O O Hf O Hf O O O Hf O Hf O O O O Hf O O O O O Hf Hf Hf O O Hf Hf O O Hf O Hf Hf Hf Sm O O Sm O O O O Sm O Sm O Sm Sm O O O Sm O Sm", "tags": "11101000101010011001111111101001000111111101001000110011101000000100001011211122222121222121112122121111212211212121222222112212221211111211211211111111111111111111", "positions_angstrom": [[4.135, 1.878, 10.227], [8.93, 7.918, 11.807], [1.02, 8.522, 12.161], [7.817, 4.798, 7.906], [7.444, 1.107, 14.407], [1.522, 1.25, 6.156], [5.402, 3.393, 7.649], [4.64, 0.647, 6.287], [10.127, 4.107, 12.463], [2.52, 8.545, 5.335], [4.204, 4.479, 9.727], [1.077, 5.396, 6.636], [4.397, 0.474, 9.396], [9.558, 6.74, 7.867], [8.636, 4.002, 6.75], [9.241, 1.136, 9.069], [2.867, 5.056, 13.005], [3.071, 0.876, 6.041], [10.462, 2.067, 8.509], [0.955, 2.018, 13.9], [10.215, 7.093, 13.978], [7.674, 6.849, 9.674], [3.721, 8.479, 12.063], [8.946, 4.301, 11.383], [10.196, 0.85, 11.543], [10.066, 8.352, 12.915], [5.248, 8.986, 11.802], [1.106, 8.886, 6.053], [2.402, 7.822, 9.9], [4.436, 5.568, 5.654], [0.708, 10.421, 5.593], [0.666, 2.812, 9.729], [4.964, 9.688, 5.653], [10.241, 6.297, 6.448], [1.336, 2.779, 5.55], [9.058, 6.948, 15.122], [2.341, 7.783, 11.54], [7.622, 0.359, 11.057], [4.321, 3.377, 10.922], [8.916, 1.194, 10.666], [2.003, 4.59, 14.298], [9.425, 5.017, 9.997], [2.011, 4.146, 6.182], [9.58, 9.556, 13.89], [1.316, 8.785, 7.679], [4.153, 4.334, 8.134], [8.332, 2.794, 11.119], [5.995, 3.208, 6.125], [0.04, 7.7, 5.67], [4.352, 5.691, 7.275], [7.801, 5.462, 11.935], [2.302, 6.248, 12.067], [7.597, 3.036, 6.019], [9.241, 5.176, 5.781], [2.969, 10.25, 9.185], [7.045, 2.48, 15.211], [7.685, 7.034, 11.283], [9.753, 3.099, 7.491], [6.229, 7.673, 11.645], [5.626, 4.54, 5.26], [3.855, 8.33, 7.574], [4.02, 8.399, 5.944], [4.667, 7.1, 5.208], [5.421, 1.825, 5.521], [1.115, 1.322, 7.7], [5.184, 10.005, 10.484], [2.792, 3.655, 7.535], [5.012, 0.698, 7.871], [2.661, 8.774, 8.597], [3.067, 4.83, 5.14], [3.028, 3.726, 11.929], [8.626, 5.834, 8.836], [9.882, 1.959, 16.104], [5.67, 5.242, 20.095], [2.24, 2.002, 23.858], [5.81, 8.243, 19.405], [4.062, 9.359, 19.769], [5.673, 0.274, 20.143], [7.489, 8.4, 23.431], [2.238, 5.814, 22.336], [0.489, 8.401, 23.434], [0.489, 3.15, 23.433], [7.49, 6.927, 22.043], [9.276, 0.262, 20.184], [0.488, 9.652, 21.849], [7.604, 7.035, 14.397], [0.49, 1.678, 22.044], [5.74, 7.255, 23.857], [0.49, 4.402, 21.851], [5.568, 6.679, 17.558], [9.237, 9.694, 23.805], [3.736, 5.514, 18.054], [1.999, 3.149, 19.578], [0.601, 5.66, 18.202], [9.238, 2.002, 23.857], [2.477, 9.871, 15.484], [3.99, 8.4, 23.435], [7.488, 1.677, 22.043], [2.186, 6.956, 18.619], [5.738, 5.814, 22.336], [5.557, 0.328, 16.22], [7.98, 3.663, 14.546], [9.057, 8.286, 19.398], [0.633, 0.532, 18.169], [2.239, 7.253, 23.86], [0.672, 8.187, 18.083], [5.738, 0.564, 22.333], [9.239, 7.253, 23.859], [2.27, 0.321, 20.191], [5.547, 5.355, 16.133], [3.987, 4.4, 21.852], [9.43, 6.902, 17.929], [7.488, 9.651, 21.848], [3.89, 4.296, 19.694], [3.987, 9.65, 21.85], [3.737, 8.073, 17.895], [2.236, 9.695, 23.808], [2.238, 0.565, 22.334], [0.489, 6.928, 22.044], [9.239, 0.565, 22.332], [5.739, 2.004, 23.858], [5.738, 4.446, 23.81], [7.46, 10.494, 18.12], [6.96, 2.656, 19.284], [7.489, 3.149, 23.434], [3.989, 1.678, 22.045], [9.5, 5.693, 16.05], [3.988, 6.926, 22.047], [7.487, 4.401, 21.85], [2.236, 4.444, 23.811], [7.575, 4.474, 19.665], [9.239, 5.814, 22.335], [7.465, 9.418, 19.769], [5.654, 8.136, 16.159], [2.438, 2.524, 16.622], [2.39, 1.62, 18.332], [5.864, 1.348, 18.132], [9.238, 4.443, 23.807], [2.278, 5.615, 20.229], [4.105, 9.513, 16.406], [5.739, 9.695, 23.807], [0.499, 9.615, 19.648], [0.427, 4.423, 19.771], [3.989, 3.149, 23.435], [6.496, 1.415, 12.423], [8.898, 8.116, 16.315], [2.29, 8.305, 20.072], [0.562, 0.391, 15.098], [9.418, 3.432, 19.054], [7.134, 2.376, 16.822], [7.485, 6.035, 18.204], [3.909, 0.147, 18.152], [10.326, 3.691, 14.785], [5.622, 3.36, 11.82], [6.42, 5.168, 13.97], [9.263, 5.643, 20.244], [9.05, 1.59, 18.04], [1.041, 2.452, 11.78], [4.298, 5.35, 13.659], [5.787, 9.805, 13.101], [4.341, 2.695, 18.59], [7.167, 9.436, 14.99], [5.536, 2.963, 14.734], [3.793, 3.995, 15.703]]}, "structure_after_r2SCAN": {"cell_angstrom": [10.5, 10.5, 29.0], "elements": "O O O O O Si O Si O O O O Si O Si O Si O Si O O O O Si O Si Si Si O Si O O O Si O Si Si O Si Si O O Si O O Si O Si O O O O O O O Si Si O O O O Si O O O O O O Si O O Si O O O O Hf O Hf Hf Hf Hf O O O O O O O Hf O O O O O O Hf O Hf Hf O O O O O O Hf O O O O Hf O Hf O O O Hf O Hf O O O O Hf O O O O O Hf Hf Hf O O Hf Hf O O Hf O Hf Hf Hf Sm O O Sm O O O O Sm O Sm O Sm Sm O O O Sm O Sm", "tags": "11101000101010011001111111101001000111111101001000110011101000000100001011211122222121222121112122121111212211212121222222112212221211111211211211111111111111111111", "positions_angstrom": [[4.235, 1.827, 10.338], [9.056, 7.894, 11.671], [1.142, 8.533, 12.058], [7.817, 4.798, 7.906], [7.577, 1.032, 14.146], [1.522, 1.25, 6.156], [5.402, 3.393, 7.649], [4.64, 0.647, 6.287], [10.369, 3.879, 12.253], [2.52, 8.545, 5.335], [4.184, 4.482, 9.718], [1.077, 5.396, 6.636], [4.448, 0.425, 9.401], [9.558, 6.74, 7.867], [8.636, 4.002, 6.75], [9.273, 1.084, 9.013], [2.861, 5.016, 12.963], [3.071, 0.876, 6.041], [10.462, 2.067, 8.509], [1.293, 1.837, 13.713], [10.388, 6.99, 13.789], [7.669, 6.823, 9.662], [3.813, 8.309, 11.979], [9.166, 4.182, 11.24], [10.168, 0.706, 11.472], [10.192, 8.285, 12.783], [5.324, 8.844, 11.758], [1.106, 8.886, 6.053], [2.441, 7.756, 9.839], [4.436, 5.568, 5.654], [0.708, 10.421, 5.593], [0.631, 2.834, 9.722], [4.964, 9.688, 5.653], [10.241, 6.297, 6.448], [1.336, 2.779, 5.55], [9.217, 6.81, 14.911], [2.406, 7.689, 11.466], [7.604, 0.31, 10.928], [4.388, 3.429, 10.92], [8.912, 1.143, 10.601], [2.036, 4.548, 14.269], [9.536, 5.004, 9.888], [2.011, 4.146, 6.182], [9.71, 9.449, 13.793], [1.316, 8.785, 7.679], [4.153, 4.334, 8.134], [8.393, 2.747, 10.998], [5.995, 3.208, 6.125], [0.04, 7.7, 5.67], [4.352, 5.691, 7.275], [8.051, 5.386, 11.847], [2.282, 6.168, 11.992], [7.597, 3.036, 6.019], [9.241, 5.176, 5.781], [2.977, 10.25, 9.239], [7.16, 2.371, 14.975], [7.814, 6.955, 11.263], [9.753, 3.099, 7.491], [6.336, 7.539, 11.673], [5.626, 4.54, 5.26], [3.855, 8.33, 7.574], [4.02, 8.399, 5.944], [4.667, 7.1, 5.208], [5.421, 1.825, 5.521], [1.115, 1.322, 7.7], [5.221, 9.907, 10.451], [2.792, 3.655, 7.535], [5.012, 0.698, 7.871], [2.661, 8.774, 8.597], [3.067, 4.83, 5.14], [3.104, 3.687, 11.927], [8.626, 5.834, 8.836], [9.963, 1.73, 15.817], [5.809, 5.022, 19.778], [2.407, 1.762, 23.556], [5.984, 7.999, 19.202], [4.228, 9.099, 19.487], [5.832, 0.047, 19.851], [7.657, 8.159, 23.129], [2.405, 5.573, 22.034], [0.656, 8.16, 23.132], [0.657, 2.909, 23.131], [7.657, 6.686, 21.741], [9.435, 0.026, 19.896], [0.656, 9.411, 21.547], [7.791, 6.951, 14.165], [0.657, 1.438, 21.742], [5.908, 7.014, 23.555], [0.657, 4.161, 21.549], [5.754, 6.434, 17.34], [9.404, 9.453, 23.502], [3.852, 5.234, 17.749], [2.166, 2.898, 19.308], [0.792, 5.383, 17.896], [9.406, 1.762, 23.555], [2.755, 9.471, 15.155], [4.157, 8.159, 23.132], [7.656, 1.437, 21.741], [2.358, 6.711, 18.324], [5.906, 5.573, 22.033], [5.661, 0.182, 15.964], [8.062, 3.578, 14.361], [9.244, 8.077, 19.138], [0.819, 0.209, 17.855], [2.406, 7.013, 23.558], [0.839, 7.917, 17.811], [5.905, 0.324, 22.031], [9.406, 7.012, 23.557], [2.427, 0.071, 19.916], [5.758, 5.119, 15.956], [4.154, 4.159, 21.55], [9.608, 6.636, 17.678], [7.656, 9.41, 21.545], [4.042, 4.046, 19.388], [4.154, 9.409, 21.548], [3.933, 7.812, 17.66], [2.404, 9.454, 23.506], [2.406, 0.324, 22.032], [0.657, 6.687, 21.742], [9.406, 0.324, 22.03], [5.906, 1.763, 23.556], [5.906, 4.205, 23.508], [7.56, 10.206, 17.784], [7.074, 2.44, 19.034], [7.656, 2.909, 23.132], [4.156, 1.437, 21.742], [9.632, 5.532, 15.817], [4.156, 6.686, 21.745], [7.654, 4.16, 21.548], [2.403, 4.204, 23.508], [7.735, 4.244, 19.384], [9.407, 5.573, 22.032], [7.628, 9.178, 19.47], [5.901, 7.913, 16.0], [2.421, 2.132, 16.349], [2.552, 1.333, 18.09], [5.991, 1.123, 17.846], [9.406, 4.202, 23.505], [2.453, 5.375, 19.935], [4.334, 9.246, 16.14], [5.907, 9.455, 23.505], [0.642, 9.332, 19.352], [0.601, 4.183, 19.476], [4.156, 2.908, 23.133], [6.353, 1.35, 12.285], [9.087, 7.931, 16.145], [2.444, 8.054, 19.791], [0.864, 0.198, 14.985], [9.555, 3.23, 18.81], [7.234, 2.204, 16.58], [7.667, 5.809, 17.97], [4.066, -0.114, 17.888], [10.441, 3.521, 14.532], [5.727, 3.531, 11.739], [6.484, 5.084, 13.678], [9.456, 5.439, 19.942], [9.185, 1.342, 17.78], [1.407, 1.956, 11.539], [4.282, 5.339, 13.623], [5.802, 9.678, 13.052], [4.456, 2.489, 18.19], [7.432, 9.345, 14.838], [5.632, 2.772, 14.468], [3.877, 3.776, 15.577]]}, "notes_on_the_results": {"known_limit": "Where our DFT code holds a lanthanide's 4f shell in the core, it uses pslibrary's PAW files with an added f projector. That projector was set by agreement with VASP, so a repeat in VASP isn't wholly independent. "}, "run_times": ["melt and quench of 2 cells with the learned potential PET-MAD, 64 runs (164 atoms): 2,172 to 5,386 s each on 4 vCPUs (AMD EPYC, Intel Xeon).", "r²SCAN relaxation in our DFT code, 128 runs (164 atoms): 154 to 1,190 s each on 16 vCPUs (AMD EPYC, Intel Xeon).", "HSE06 single point in our DFT code, 4 runs (164 atoms): 457 to 624 s each on 16 vCPUs (AMD EPYC)."]}